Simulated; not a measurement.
{"series": "dissociative adsorption, as the crystal changes (reaction: SiH₄(g) → SiH₃* + H*; face: (001)-2×1; cover of the other sites: none; site: the two atoms of one dimer; strain: strained by +1.5% in its plane)", "what_changes": "the crystal", "about": "These values are gathered from the members' own records, and the series may have further members that aren't given here. A pair of members is compared in the methods that have both. The methods disagree on it if two put it in opposite orders, each by more than any stated margin, and it's otherwise too close to tell if one is within that margin. Signs are counted likewise. A percentage is null where the mean size is within the margin. Agreement between methods doesn't show that they're right.", "quantities": [{"quantity": "the barrier from the lowest earlier minimum on the surface to the saddle, in eV", "methods_and_checks": ["Plane-wave PAW DFT on slabs in the DFT code, with no zero-point terms. A learned potential proposed the structures, r²SCAN+rVV10 converged them, and any other method is a single point on those. This sort of step missed our check against measurements. Against 3 measured activation energies of hydrides' and HCl's sticking on Si(001) and Ge(001), with zero-point terms added and the lowest of our mechanisms for each, r²SCAN+rVV10 was off by 0.33 eV on average (98% of their mean size), and too low in each. On the same structures the error was 0.26 eV (77%) in HSE06-D3(BJ), 0.21 eV (62%) in rev-vdW-DF2, 0.19 eV (57%) in RPBE. An apparent activation energy of sticking is only a rough measure of the saddle's energy from the gas. RPBE has no dispersion term, so can put a state that dispersion binds, as it does a large adsorbed molecule, far too high. The methods' agreement is therefore also counted without it."], "members": [{"member": "Ge, at the two atoms of one dimer (bare Ge and bare Ge)", "r²SCAN+rVV10": 0.53, "HSE06-D3(BJ)": 0.64, "rev-vdW-DF2": 0.64, "RPBE": 0.51}, {"member": "Si, at the two atoms of one dimer (bare Si and bare Si)", "note": "Its own record lists a doubt.", "r²SCAN+rVV10": 0.19, "HSE06-D3(BJ)": 0.21, "rev-vdW-DF2": 0.25, "RPBE": 0.23}], "agreement": {"margin": 0.03, "all methods but RPBE": {"on_each_member's_sign": {"agree": 2, "disagree": 0}, "on_each_pair's_order": {"agree": 1, "disagree": 0}}, "all methods": {"on_each_member's_sign": {"agree": 2, "disagree": 0}, "on_each_pair's_order": {"agree": 1, "disagree": 0}}, "HSE06-D3(BJ) against r²SCAN+rVV10": {"on_each_member's_sign": {"agree": 2, "disagree": 0}, "on_each_pair's_order": {"agree": 1, "disagree": 0}, "mean_difference": 0.065, "mean_absolute_difference_as_percent_of_the_mean_size": 18.1, "mean_absolute_difference_in_changes_between_members_as_percent_of_their_mean_size": 26.5}, "rev-vdW-DF2 against r²SCAN+rVV10": {"on_each_member's_sign": {"agree": 2, "disagree": 0}, "on_each_pair's_order": {"agree": 1, "disagree": 0}, "mean_difference": 0.085, "mean_absolute_difference_as_percent_of_the_mean_size": 23.6, "mean_absolute_difference_in_changes_between_members_as_percent_of_their_mean_size": 14.7}, "RPBE against r²SCAN+rVV10": {"on_each_member's_sign": {"agree": 2, "disagree": 0}, "on_each_pair's_order": {"agree": 1, "disagree": 0}, "mean_difference": 0.01, "mean_absolute_difference_as_percent_of_the_mean_size": 8.3, "mean_absolute_difference_in_changes_between_members_as_percent_of_their_mean_size": 17.6}}}, {"quantity": "the largest rise on the whole way from the reactants to the products, any desorption included, in eV", "methods_and_checks": ["Plane-wave PAW DFT on slabs in the DFT code, with no zero-point terms. A learned potential proposed the structures, r²SCAN+rVV10 converged them, and any other method is a single point on those. This sort of step missed our check against measurements. Against 3 measured activation energies of hydrides' and HCl's sticking on Si(001) and Ge(001), with zero-point terms added and the lowest of our mechanisms for each, r²SCAN+rVV10 was off by 0.33 eV on average (98% of their mean size), and too low in each. On the same structures the error was 0.26 eV (77%) in HSE06-D3(BJ), 0.21 eV (62%) in rev-vdW-DF2, 0.19 eV (57%) in RPBE. An apparent activation energy of sticking is only a rough measure of the saddle's energy from the gas. RPBE has no dispersion term, so can put a state that dispersion binds, as it does a large adsorbed molecule, far too high. The methods' agreement is therefore also counted without it."], "members": [{"member": "Ge, at the two atoms of one dimer (bare Ge and bare Ge)", "r²SCAN+rVV10": 0.53, "HSE06-D3(BJ)": 0.64, "rev-vdW-DF2": 0.64, "RPBE": 0.7}, {"member": "Si, at the two atoms of one dimer (bare Si and bare Si)", "note": "Its own record lists a doubt.", "r²SCAN+rVV10": 0.19, "HSE06-D3(BJ)": 0.21, "rev-vdW-DF2": 0.25, "RPBE": 0.23}], "agreement": {"margin": 0.03, "all methods but RPBE": {"on_each_member's_sign": {"agree": 2, "disagree": 0}, "on_each_pair's_order": {"agree": 1, "disagree": 0}}, "all methods": {"on_each_member's_sign": {"agree": 2, "disagree": 0}, "on_each_pair's_order": {"agree": 1, "disagree": 0}}, "HSE06-D3(BJ) against r²SCAN+rVV10": {"on_each_member's_sign": {"agree": 2, "disagree": 0}, "on_each_pair's_order": {"agree": 1, "disagree": 0}, "mean_difference": 0.065, "mean_absolute_difference_as_percent_of_the_mean_size": 18.1, "mean_absolute_difference_in_changes_between_members_as_percent_of_their_mean_size": 26.5}, "rev-vdW-DF2 against r²SCAN+rVV10": {"on_each_member's_sign": {"agree": 2, "disagree": 0}, "on_each_pair's_order": {"agree": 1, "disagree": 0}, "mean_difference": 0.085, "mean_absolute_difference_as_percent_of_the_mean_size": 23.6, "mean_absolute_difference_in_changes_between_members_as_percent_of_their_mean_size": 14.7}, "RPBE against r²SCAN+rVV10": {"on_each_member's_sign": {"agree": 2, "disagree": 0}, "on_each_pair's_order": {"agree": 1, "disagree": 0}, "mean_difference": 0.105, "mean_absolute_difference_as_percent_of_the_mean_size": 29.2, "mean_absolute_difference_in_changes_between_members_as_percent_of_their_mean_size": 38.2}}}, {"quantity": "the saddle's energy from the gas, in eV", "methods_and_checks": ["Plane-wave PAW DFT on slabs in the DFT code, with no zero-point terms. A learned potential proposed the structures, r²SCAN+rVV10 converged them, and any other method is a single point on those. This sort of step missed our check against measurements. Against 3 measured activation energies of hydrides' and HCl's sticking on Si(001) and Ge(001), with zero-point terms added and the lowest of our mechanisms for each, r²SCAN+rVV10 was off by 0.33 eV on average (98% of their mean size), and too low in each. On the same structures the error was 0.26 eV (77%) in HSE06-D3(BJ), 0.21 eV (62%) in rev-vdW-DF2, 0.19 eV (57%) in RPBE. An apparent activation energy of sticking is only a rough measure of the saddle's energy from the gas. RPBE has no dispersion term, so can put a state that dispersion binds, as it does a large adsorbed molecule, far too high. The methods' agreement is therefore also counted without it."], "members": [{"member": "Ge, at the two atoms of one dimer (bare Ge and bare Ge)", "r²SCAN+rVV10": 0.16, "HSE06-D3(BJ)": 0.17, "rev-vdW-DF2": 0.35, "RPBE": 0.7}, {"member": "Si, at the two atoms of one dimer (bare Si and bare Si)", "note": "Its own record lists a doubt.", "r²SCAN+rVV10": -0.21, "HSE06-D3(BJ)": -0.27, "rev-vdW-DF2": -0.1, "RPBE": 0.23}], "agreement": {"margin": 0.03, "all methods but RPBE": {"on_each_member's_sign": {"agree": 2, "disagree": 0}, "on_each_pair's_order": {"agree": 1, "disagree": 0}}, "all methods": {"on_each_member's_sign": {"agree": 1, "disagree": 1}, "on_each_pair's_order": {"agree": 1, "disagree": 0}}, "HSE06-D3(BJ) against r²SCAN+rVV10": {"on_each_member's_sign": {"agree": 2, "disagree": 0}, "on_each_pair's_order": {"agree": 1, "disagree": 0}, "mean_difference": -0.025, "mean_absolute_difference_as_percent_of_the_mean_size": 18.9, "mean_absolute_difference_in_changes_between_members_as_percent_of_their_mean_size": 18.9}, "rev-vdW-DF2 against r²SCAN+rVV10": {"on_each_member's_sign": {"agree": 2, "disagree": 0}, "on_each_pair's_order": {"agree": 1, "disagree": 0}, "mean_difference": 0.15, "mean_absolute_difference_as_percent_of_the_mean_size": 81.1, "mean_absolute_difference_in_changes_between_members_as_percent_of_their_mean_size": 21.6}, "RPBE against r²SCAN+rVV10": {"on_each_member's_sign": {"agree": 1, "disagree": 1}, "on_each_pair's_order": {"agree": 1, "disagree": 0}, "mean_difference": 0.49, "mean_absolute_difference_as_percent_of_the_mean_size": 264.9, "mean_absolute_difference_in_changes_between_members_as_percent_of_their_mean_size": 27.0}}}, {"quantity": "the adsorption energy, in eV", "methods_and_checks": ["Plane-wave PAW DFT on slabs in the DFT code, with no zero-point terms. A learned potential proposed the structures, r²SCAN+rVV10 converged them, and any other method is a single point on those. This sort of step missed our check against measurements. Against 3 measured activation energies of hydrides' and HCl's sticking on Si(001) and Ge(001), with zero-point terms added and the lowest of our mechanisms for each, r²SCAN+rVV10 was off by 0.33 eV on average (98% of their mean size), and too low in each. On the same structures the error was 0.26 eV (77%) in HSE06-D3(BJ), 0.21 eV (62%) in rev-vdW-DF2, 0.19 eV (57%) in RPBE. An apparent activation energy of sticking is only a rough measure of the saddle's energy from the gas. RPBE has no dispersion term, so can put a state that dispersion binds, as it does a large adsorbed molecule, far too high. The methods' agreement is therefore also counted without it."], "members": [{"member": "Ge, at the two atoms of one dimer (bare Ge and bare Ge)", "r²SCAN+rVV10": -0.37, "HSE06-D3(BJ)": -0.48, "rev-vdW-DF2": -0.29, "RPBE": 0.19}, {"member": "Si, at the two atoms of one dimer (bare Si and bare Si)", "note": "Its own record lists a doubt.", "r²SCAN+rVV10": -0.41, "HSE06-D3(BJ)": -0.48, "rev-vdW-DF2": -0.36, "RPBE": 0.0}], "agreement": {"margin": 0.03, "all methods but RPBE": {"on_each_member's_sign": {"agree": 2, "disagree": 0}, "on_each_pair's_order": {"agree": 0, "disagree": 0, "too_close_to_tell": 1}}, "all methods": {"on_each_member's_sign": {"agree": 0, "disagree": 1, "too_close_to_tell": 1}, "on_each_pair's_order": {"agree": 0, "disagree": 0, "too_close_to_tell": 1}}, "HSE06-D3(BJ) against r²SCAN+rVV10": {"on_each_member's_sign": {"agree": 2, "disagree": 0}, "on_each_pair's_order": {"agree": 0, "disagree": 0, "too_close_to_tell": 1}, "mean_difference": -0.09, "mean_absolute_difference_as_percent_of_the_mean_size": 23.1, "mean_absolute_difference_in_changes_between_members_as_percent_of_their_mean_size": 100.0}, "rev-vdW-DF2 against r²SCAN+rVV10": {"on_each_member's_sign": {"agree": 2, "disagree": 0}, "on_each_pair's_order": {"agree": 1, "disagree": 0}, "mean_difference": 0.065, "mean_absolute_difference_as_percent_of_the_mean_size": 16.7, "mean_absolute_difference_in_changes_between_members_as_percent_of_their_mean_size": 75.0}, "RPBE against r²SCAN+rVV10": {"on_each_member's_sign": {"agree": 0, "disagree": 1, "too_close_to_tell": 1}, "on_each_pair's_order": {"agree": 1, "disagree": 0}, "mean_difference": 0.485, "mean_absolute_difference_as_percent_of_the_mean_size": 124.4, "mean_absolute_difference_in_changes_between_members_as_percent_of_their_mean_size": 375.0}}}, {"quantity": "the reaction energy, in eV", "methods_and_checks": ["Plane-wave PAW DFT on slabs in the DFT code, with no zero-point terms. A learned potential proposed the structures, r²SCAN+rVV10 converged them, and any other method is a single point on those. This sort of step missed our check against measurements. Against 3 measured activation energies of hydrides' and HCl's sticking on Si(001) and Ge(001), with zero-point terms added and the lowest of our mechanisms for each, r²SCAN+rVV10 was off by 0.33 eV on average (98% of their mean size), and too low in each. On the same structures the error was 0.26 eV (77%) in HSE06-D3(BJ), 0.21 eV (62%) in rev-vdW-DF2, 0.19 eV (57%) in RPBE. An apparent activation energy of sticking is only a rough measure of the saddle's energy from the gas. RPBE has no dispersion term, so can put a state that dispersion binds, as it does a large adsorbed molecule, far too high. The methods' agreement is therefore also counted without it."], "members": [{"member": "Ge, at the two atoms of one dimer (bare Ge and bare Ge)", "r²SCAN+rVV10": -1.55, "HSE06-D3(BJ)": -1.6, "rev-vdW-DF2": -1.17, "RPBE": -0.85}, {"member": "Si, at the two atoms of one dimer (bare Si and bare Si)", "note": "Its own record lists a doubt.", "r²SCAN+rVV10": -2.31, "HSE06-D3(BJ)": -2.36, "rev-vdW-DF2": -2.08, "RPBE": -1.73}], "agreement": {"margin": 0.03, "all methods but RPBE": {"on_each_member's_sign": {"agree": 2, "disagree": 0}, "on_each_pair's_order": {"agree": 1, "disagree": 0}}, "all methods": {"on_each_member's_sign": {"agree": 2, "disagree": 0}, "on_each_pair's_order": {"agree": 1, "disagree": 0}}, "HSE06-D3(BJ) against r²SCAN+rVV10": {"on_each_member's_sign": {"agree": 2, "disagree": 0}, "on_each_pair's_order": {"agree": 1, "disagree": 0}, "mean_difference": -0.05, "mean_absolute_difference_as_percent_of_the_mean_size": 2.6, "mean_absolute_difference_in_changes_between_members_as_percent_of_their_mean_size": 0.0}, "rev-vdW-DF2 against r²SCAN+rVV10": {"on_each_member's_sign": {"agree": 2, "disagree": 0}, "on_each_pair's_order": {"agree": 1, "disagree": 0}, "mean_difference": 0.305, "mean_absolute_difference_as_percent_of_the_mean_size": 15.8, "mean_absolute_difference_in_changes_between_members_as_percent_of_their_mean_size": 19.7}, "RPBE against r²SCAN+rVV10": {"on_each_member's_sign": {"agree": 2, "disagree": 0}, "on_each_pair's_order": {"agree": 1, "disagree": 0}, "mean_difference": 0.64, "mean_absolute_difference_as_percent_of_the_mean_size": 33.2, "mean_absolute_difference_in_changes_between_members_as_percent_of_their_mean_size": 15.8}}}]}